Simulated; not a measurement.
{"formula": "Ti9Cr4Co", "space_group": "P6_3/mmc", "property": "magnetic ground state among collinear orders", "method": {"name": "r²SCAN", "program": "dft", "known_error": "On metals of V to Ni other than oxides and halides in our tests, it told rightly whether a magnet has a net moment or is an antiferromagnet in 82 of 96, made strong magnets' net moments 14% too large on average, and gave moments to 13 of 22 that have no magnetic order. Its competing phases and elements may have used any of our builds. Put on one zero, their energies agreed within 0.13 meV per atom in nine of ten, but about one magnetic run in fifty ended in another state."}, "notes": ["The moments are spins alone, and a site's is that within a sphere whose radius is about 0.4 of its atom's shortest bond.", "A label such as Ti1 counts that element's sites, in the structure's order.", "Moments that are too large can reverse the polarisation's sign, as they do in iron.", "r²SCAN puts the magnetic metals Cr, Fe and Co too low in energy beside many of their compounds, so one that has been made can seem unstable, most of all where that element is among its competing phases.", "In our tests r²SCAN made most magnetic metals' net moments too large, a few by over half. A weak moment can be several times too large, and even a large one may not be real."], "caution": "Some of these results are doubtful; see the notes after them.", "structure": {"cell": {"a": 8.125, "c": 7.674}, "sites": [["Ti", "6h", 0.5413, 0.0826, 0.25], ["Ti", "12k", 0.2011, 0.4022, 0.0586], ["Cr", "2a", 0, 0, 0], ["Cr", "6h", 0.8866, 0.7732, 0.25], ["Co", "2c", "1/3", "2/3", 0.25]], "relaxed_in": "r²SCAN", "starting_structure": "a guess, made by putting other elements into a known structure and scaling its cell"}, "values": {"magnetic_order": "ferrimagnetic", "kind_of_order_is_decided_in_this_method": true, "net_moment_μB_per_formula_unit": 2.42, "magnetisation_T": 0.13, "site_moments_μB": {"Ti1": -0.26, "Ti2": -0.24, "Cr1": -2.04, "Cr2": 2.18, "Co": 0.49}, "spin_polarisation_at_fermi_level_percent": -53, "list_of_orders": [{"order": "the ground state's order (spins opposed in all of the Cr1–Cr2 pairs at 2.50 Å, none of the Cr2–Cr2 pairs at 2.76 Å, none at 4.16 Å and none at 5.36 Å)", "energy_meV_per_magnetic_atom": 0}, {"order": "spins opposed in all of the Cr1–Cr2 pairs at 2.50 Å, none of the Cr2–Cr2 pairs at 2.76 Å, none at 4.16 Å and 2/3 at 5.36 Å", "energy_meV_per_magnetic_atom": 15.7}, {"order": "spins opposed in 2/3 of the Cr1–Cr2 pairs at 2.50 Å, 2/3 of the Cr2–Cr2 pairs at 2.76 Å, 1/3 at 4.16 Å and 2/3 at 5.36 Å", "energy_meV_per_magnetic_atom": 60}]}, "ground_state": {"method": "r²SCAN", "program": "dft", "energy_above_hull_meV_per_atom": 68}, "notes_on_the_results": {"notes": ["By their coarse meshes of k-points, the list's energies can be several meV off.", "The polarisation is averaged over about 0.1 eV, and is negative since it favours the minority spin.", "Spins are opposed in all of the Cr1–Cr2 pairs at 2.50 Å and in none of the Cr2–Cr2 pairs at 2.76 Å.", "This is the lowest state found from 79 collinear starts. The list's distances and energies, per Cr, are from rougher runs with fewer k-points, on the structure relaxed from parallel spins. Some spins of a parallel start turned over by themselves, so there is no relaxed parallel state to compare with. The list leaves out further states, from +97 up."]}}